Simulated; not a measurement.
{"formula": "CaBi2O4", "space_group": "C2/c", "property": "point defect", "of": {"defect": "Cl on O's site", "site": ["O", "8f", 0.1019, 0.062, 0.2844]}, "method": {"name": "HSE06 supercell at one k-point, with the atoms held where r²SCAN left them after a search in PBEsol, and corrected for its size", "program": "VASP 6.6.1, with our DFT code for the band gap and the permittivities, and pydefect 0.10.1 for the correction", "known_error": "Twenty donors' levels were 0.13 eV from measured ones on average, but the eight deeper than 0.1 eV were 0.3 off and the worst 1.2."}, "notes": ["Only the nearest neighbours are listed, so longer bonds may be left out.", "In such a compound of Bi, HSE06's gap may be too wide as well as too narrow, and the levels' depths err with it.", "The remaining notes are on the crystal's structure and ground state.", "With spin–orbit coupling a gap in r²SCAN is usually too narrow, so it needn't be nearer the real one than the gap without."], "caution": "Some of these results are doubtful; see the notes after them.", "structure": {"cell": {"a": 16.814, "b": 11.64, "c": 12.342, "beta": 125.02}, "sites": [["Ca", "8f", 0.0469, 0.1007, 0.4188], ["Ca", "8f", 0.2066, 0.2129, 0.3365], ["Bi", "8f", 0.0624, 0.4065, 0.4395], ["Bi", "8f", 0.0844, 0.26, 0.9888], ["Bi", "8f", 0.1472, 0.0976, 0.7683], ["Bi", "8f", 0.1911, 0.4618, 0.7844], ["O", "8f", 0.004, 0.1069, 0.9242], ["O", "8f", 0.0597, 0.3657, 0.6054], ["O", "8f", 0.0644, 0.2834, 0.1392], ["O", "8f", 0.1019, 0.062, 0.2844], ["O", "8f", 0.1452, 0.2722, 0.4532], ["O", "8f", 0.1873, 0.0826, 0.6356], ["O", "8f", 0.2002, 0.4899, 0.6216], ["O", "8f", 0.2239, 0.1844, 0.1595]], "relaxed_in": "r²SCAN", "starting_structure": "a calculated one from the Materials Project"}, "values": {"host_band_gap_eV": 3.67, "stable_charges": [1, -1], "transition_levels": [{"charges": "+1/-1", "above_valence_band_eV": 3.12, "below_conduction_band_eV": 0.55}]}, "ground_state": {"method": "r²SCAN", "program": "our DFT code", "energy_above_hull_meV_per_atom": 0, "magnetic_order": "none"}, "notes_on_the_results": {"notes": ["Charges from +1 to −1 were calculated, in a supercell of 56 atoms whose images lie 10.2 Å apart. There, at one mean-value k-point, away from Γ, VASP relaxed twelve defect structures with PBEsol, and then, with r²SCAN, the best at each charge that the defect held. A relaxation stops, often at its first step in the second functional, once it is predicted to gain under 4 meV more in the first or 8 meV in the second, and that gain is counted. One that runs out of steps may have up to 50 meV left. The size correction (after Kumagai and Oba) uses a static permittivity of 8 to 23 by axis. Of three sites it is on the one that is lowest at a charge of +1, by 0.09 and 0.96 eV in PBEsol. Its other charges were started only there, and on another site its levels may differ. Of the eight sites that O has, only three were calculated.", "VASP then ran HSE06 on four of the defect's structures and on the perfect cell, with the atoms held. Those are the states that were stable in r²SCAN or might become so, and the hybrid hasn't tested any other charge. The valence-band top is the perfect cell's highest level, moved by r²SCAN's step from its k-point to the true top, and the gap of 3.7 eV is HSE06's by our DFT code. These values leave out spin–orbit coupling, which narrows the ground state's gap by 0.12 eV.", "As the Fermi level rises through the gap, the defect's charge goes from +1 to −1. (+1/−1) lies 3.12 eV above the valence-band top and 0.55 eV below the conduction-band bottom. It takes more than one electron at once (negative U), and there the charge 0 lies 0.23 eV higher.", "Counting from the valence-band top, the study from r²SCAN's energies, in the same gap, has (+1/−1) at 3.03 eV.", "At a charge of +1, it has 3 Ca at 2.66 to 2.87 Å, 1 Bi at 2.73 Å and 3 O at 3.06 to 3.20 Å, where O had 1 Bi at 2.06 Å, 3 Ca at 2.30 to 2.36 Å and 3 O at 2.89 to 3.02 Å, and lies 0.5 Å off the site, and one Bi atom has moved 0.9 Å away from the defect's site. At a charge of −1, it has 3 Ca at 2.65 to 2.87 Å, 1 Bi at 2.76 Å and 4 O at 2.99 to 3.22 Å, where O had 1 Bi at 2.06 Å, 3 Ca at 2.30 to 2.36 Å and 4 O at 2.89 to 3.02 Å, and lies 0.5 Å off the site, and one O atom has moved 1.3 Å towards the defect's site.", "The remaining notes are on the crystal's structure and ground state.", "Learned potentials relaxed some other structures of this formula and put them higher, and DFT didn't calculate them, so one may still be lower.", "The ground state's band edges weren't searched for again with spin–orbit coupling, so its gap with that may be too wide.", "Without spin–orbit coupling, a wide gap in r²SCAN of an oxide of Bi is typically within about 10% of the measured edge of absorption."]}, "run_times": {"this_property": ["Our DFT code, r²SCAN single point (56 atoms, 12 k-points): 10 s on 16 vCPUs (AMD EPYC).", "Our DFT code, HSE06 single point with band energies (56 atoms, 9 k-points, bands at 1 k-point): 4.9 min on 32 vCPUs (AMD EPYC).", "Our DFT code, r²SCAN single point with band energies (56 atoms, 3×3×3 k-mesh, bands at 4 k-points): 23 s on 16 vCPUs (AMD EPYC).", "Our DFT code, r²SCAN DFPT Γ-point phonons, permittivity and Born charges with their ground state (56 atoms, 12 k-points, further k-points of its own for the field's response): 6.2 min on 16 vCPUs (AMD EPYC).", "pydefect, finite-size charge corrections, 16 runs: 1 to 3 s each on 4 vCPUs, summing to 33 s.", "Its runs, timed or not, include those on the perfect crystal, and the semilocal search for the defect's structures."]}}